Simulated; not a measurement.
{"formula": "Na2ZnSbH", "space_group": "P2_1/m", "property": "electric field gradients and quadrupole couplings", "method": {"name": "r²SCAN", "program": "dft", "known_error": "In our tests on 74 crystals, 83 quadrupole couplings of various elements lay typically 10% from the measured ones, and within 25% four times in five, though small ones can be far off."}, "notes": ["The gradients are for atoms at rest. Vzz is the tensor's principal value of largest size. A coupling is the size of eQVzz/h, for the isotope's tabulated quadrupole moment Q (Stone, IAEA, INDC(NDS)-0833, 2021). A site's number counts its element's sites in the structure's order.", "Spin–orbit coupling is left out, which can move the gradients at and beside Sb. In our tests it moved some heavy elements' by next to nothing, and Bi's in Bi₂Se₃ by over half.", "Our tests had no ²H.", "The remaining notes are on the crystal's structure and ground state.", "The gap in r²SCAN is typically 20 to 30% too narrow, by our tests.", "With spin–orbit coupling a gap in r²SCAN is usually too narrow, so it needn't be nearer the real one than the gap without."], "structure": {"cell": {"a": 6.335, "b": 4.383, "c": 8.435, "beta": 108.91}, "sites": [["Na", "2e", 0.1888, 0.25, 0.406], ["Na", "2e", 0.2236, 0.25, 0.9516], ["Zn", "2e", 0.5771, 0.25, 0.7629], ["Sb", "2e", 0.6558, 0.25, 0.2928], ["H", "2e", 0.8484, 0.25, 0.842]], "relaxed_in": "r²SCAN", "starting_structure": "a calculated one from the Alexandria database"}, "values": {"sites": {"Na1": {"Vzz_1e21_V_per_m2": -0.62, "asymmetry": 0.16, "isotope": "23Na", "quadrupole_coupling_size_MHz": 1.55, "highest_NQR_line_MHz": 0.778}, "Na2": {"Vzz_1e21_V_per_m2": -0.53, "asymmetry": 0.09, "isotope": "23Na", "quadrupole_coupling_size_MHz": 1.33, "highest_NQR_line_MHz": 0.666}, "Zn": {"Vzz_1e21_V_per_m2": 14.6, "asymmetry": 0.19, "isotope": "67Zn", "quadrupole_coupling_size_MHz": 43.1, "highest_NQR_line_MHz": 12.8}, "Sb": {"Vzz_1e21_V_per_m2": 8.96, "asymmetry": 0.31, "Vzz_axis": "along b", "isotope": "121Sb", "quadrupole_coupling_size_MHz": 118, "highest_NQR_line_MHz": 34.7}, "H": {"Vzz_1e21_V_per_m2": 0.87, "asymmetry": 0.03, "isotope": "2H", "quadrupole_coupling_size_MHz": 0.06, "highest_NQR_line_MHz": 0.045}}}, "ground_state": {"method": "r²SCAN", "program": "dft", "energy_above_hull_meV_per_atom": 20, "magnetic_order": "none"}, "notes_on_the_results": {"notes": ["By Löwdin's projections, Sb's p orbital along the axis of Vzz holds 1.47 electrons, and the two across it 1.61 each on average. These counts move charge from anions to cations, so they compare only between sites with like neighbours, and to about 0.03 electron. In our tests an imbalance of under 0.2 electron followed the gradient poorly."]}, "run_times": {"this_property": ["r²SCAN single point with electric field gradients (10 atoms, 180 k-points): 21 s on 4 vCPUs (Intel Xeon).", "r²SCAN single point (10 atoms, 180 k-points): 33 s on 4 vCPUs (Intel Xeon).", "Together these used 3.6 vCPU-minutes."]}}